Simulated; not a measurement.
{"formula": "InAlAs2", "space_group": "I-42d", "property": "Raman spectrum", "method": {"name": "harmonic modes at Γ, from force constants by displacements in r²SCAN+rVV10, and Born charges and Raman tensors by perturbation theory in r²SCAN, with Placzek's formula for a powder's areas at 532 nm and 300 K, off resonance", "program": "The DFT code, with our own scripts for the modes, their symmetries and their areas", "known_error": "In our tests on 40 insulators, half of 110 measured Raman lines were met within 1.4%, and nine in ten within 7%; the line of largest area was the one that is measured strongest in 8 of 10 crystals (whose spectra we took from memory), and no efficiency was set against a measured one."}, "notes": ["Strongest means of largest area. Widths aren't calculated, and a narrow line may stand taller.", "Only a few kinds of bond are examined in naming a mode's motion, so it may also stretch others.", "The remaining notes are on the crystal's structure and ground state.", "The gap in r²SCAN+rVV10 is typically 20 to 30% too narrow, by our tests."], "caution": "Some of these results are doubtful; see the notes after them.", "structure": {"cell": {"a": 5.871, "c": 11.689}, "sites": [["In", "4a", 0, 0, 0], ["Al", "4b", 0, 0, 0.5], ["As", "8d", 0.2761, 0.25, 0.125]], "relaxed_in": "r²SCAN+rVV10", "starting_structure": "a calculated one from the Alexandria database"}, "values": {"lines_allowed_by_symmetry": 13, "strongest_line_cm-1": 190, "strongest_line_percent_of_area": 25, "strongest_line_efficiency_1e-9_per_cm_per_sr": 990, "total_efficiency_1e-9_per_cm_per_sr": 3900, "lines": [{"frequency_cm-1": 66, "symmetry": "E", "area_percent_of_strongest": 1, "kinetic_energy_and_motion": "In 60%, As 36%"}, {"frequency_cm-1": 86, "symmetry": "B1", "area_percent_of_strongest": 2, "kinetic_energy_and_motion": "In 64%, As 30%"}, {"frequency_cm-1": 93, "symmetry": "B2", "area_percent_of_strongest": 75, "kinetic_energy_and_motion": "As 48%, In 33%, Al 19%"}, {"frequency_cm-1": 117, "symmetry": "E", "area_percent_of_strongest": 5, "kinetic_energy_and_motion": "As 63%, Al 20%, In 17%"}, {"frequency_cm-1": 190, "symmetry": "A1", "area_percent_of_strongest": 100, "kinetic_energy_and_motion": "As 100%"}, {"frequency_cm-1": 195, "symmetry": "E", "area_percent_of_strongest": 12, "kinetic_energy_and_motion": "In 50%, As 43%"}, {"frequency_cm-1": 215, "symmetry": "E", "area_percent_of_strongest": 66, "kinetic_energy_and_motion": "As 66%, In 34%"}, {"frequency_cm-1": 217, "symmetry": "B1", "area_percent_of_strongest": 2, "kinetic_energy_and_motion": "As 60%, In 36%"}, {"frequency_cm-1": 220, "symmetry": "B2", "area_percent_of_strongest": 62, "kinetic_energy_and_motion": "As 72%, In 27%"}, {"frequency_cm-1": 329, "symmetry": "E", "area_percent_of_strongest": 17, "kinetic_energy_and_motion": "Al 82%, As 18%; stretches Al–As"}, {"frequency_cm-1": 348, "symmetry": "E", "area_percent_of_strongest": 39, "kinetic_energy_and_motion": "Al 77%, As 23%; stretches Al–As"}, {"frequency_cm-1": 356, "symmetry": "B2", "area_percent_of_strongest": 12, "kinetic_energy_and_motion": "Al 71%, As 28%; stretches Al–As"}, {"frequency_cm-1": 360, "symmetry": "B1", "area_percent_of_strongest": 4, "kinetic_energy_and_motion": "Al 89%; stretches Al–As"}], "optical_modes_by_where_symmetry_allows_them": {"Raman": "A1 + 3B1", "Raman and infrared": "3B2 + 6E", "neither Raman nor infrared": "2A2"}, "mean_electronic_permittivity": 9.76}, "ground_state": {"method": "r²SCAN+rVV10", "program": "dft", "energy_above_hull_meV_per_atom": 0, "magnetic_order": "none"}, "notes_on_the_results": {"notes": ["The line at 93 cm⁻¹ is 75% as strong as the strongest, so the calculation's error could make them change places.", "In the vibration at 190 cm⁻¹, with the largest move of an atom taken as 0.1 Å, the first-order changes of length include +0.05 Å for Al–As (2.45 Å long) and −0.06 Å for In–As (2.63 Å long).", "With a least direct gap of only 1.34 eV in r²SCAN+rVV10, the Raman strengths are rough, and in our test a gap of 1.2 eV gave ZnO the wrong strongest line. They grow fast as a gap narrows, so any error in the gap shows in them, and a laser of 2.33 eV that is near the real gap, or above it, gives other strengths, by resonance.", "Polar modes are given at their transverse frequencies, with only the Raman area that is scattered within about 15 cm⁻¹ of those. Their longitudinal and oblique waves scatter at other frequencies, up to 376 cm⁻¹, and are left out of the lines, the total and the shares.", "A separate calculation of its harmonic spectrum, by frozen waves, found no imaginary mode at its own wavevectors.", "The remaining notes are on the crystal's structure and ground state.", "An estimate puts this formula's other structure higher. It rests on a stored DFT result in the DFT code's r²SCAN, shifted by a fit to the scale of the DFT code's r²SCAN+rVV10. Only the shift depends on a structure that a learned potential relaxed."]}, "run_times": {"this_property": ["r²SCAN+rVV10 finite-difference Γ-point phonons with their ground state (8 atoms, 147 k-points): 46 s on 16 vCPUs (AMD EPYC).", "r²SCAN DFPT permittivity and Born charges with their ground state (8 atoms, 147 k-points, 8×8×8 k-mesh for the density and further k-points of its own for the field's response): 35 s on 16 vCPUs (AMD EPYC).", "r²SCAN DFPT Raman tensors and χ⁽²⁾ with their ground state (8 atoms, 4×4×4 k-mesh, 9×9×9 k-mesh for the density and further k-points of its own for the field's response): 6.8 min on 16 vCPUs (AMD EPYC).", "Together these used 2.2 vCPU-hours."]}}